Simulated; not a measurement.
{"material": "amorphous La₂O₃", "defect": "C in place of O", "method": "These results are calculated by density functional theory, in the hybrid HSE06 unless a key names another functional. The film is modelled by 6 periodic cells, with no surface, which were chosen from 9 for a low energy and a wide gap. First the learned potential PET-MAD-S 1.6 quenched them from the melt at about 400 K/ps, with springs to keep hot anions from pairing. r²SCAN then aged each by keeping whichever of over 100 local disturbances lowered it, and r²SCAN+rVV10 relaxed it to zero stress. Plain r²SCAN then relaxed its atoms once more. Each site is a random O atom of a cell. The film only relaxes about the defect, and isn't melted or annealed with it, so an impurity that was there during growth may be bonded otherwise. Our plane-wave PAW DFT code relaxed each charge at fixed volume and spin, first in r²SCAN (500 eV) from distorted starts and from the neighbouring charges' structures, and then in HSE06 (450 eV) from the best of those, at Γ. Spin–orbit coupling and zero-point motion are left out. Charged cells have Kumagai and Oba's correction, and vertical levels that of Gake et al., both in our own code, with the film's dielectric constants from perturbation theory in r²SCAN, at Γ in one to three of its cells.", "known_error": "In our tests, mostly on vacancies, H and main-group guests in oxides and nitrides, a site's thermodynamic level in HSE06 moved by 0.05 eV in VASP at the same structures (root mean square), by 0.2 in a cell four times as large, and by 0.2 with 60% more starts, which moved a mean of six sites by 0.1. Most hardly moved, and a few by 1 eV or more. Those starts moved HSE06's vertical levels by 0.4 eV, and formation energies in both HSE06 and r²SCAN by 0.2, apart from two sites in Si₃N₄. Where we compared them, HSE06's gaps of such cells lay from about 1.5 eV under measured ones (SiO₂ and AlN) to about 1 over (Nb₂O₅), so whether a level near an edge is in a real film's gap isn't settled.", "check_against_measurements": "In HSE06, eleven vertical levels in amorphous oxides were 0.9 eV from measured absorption, photoemission and detrapping energies (root mean square), which misses our bar of 0.6, though an absorption also has the attraction that these leave out. The error in a change was 1.2 eV, against 2.1 for predicting none. HSE06's thermodynamic levels in two silicate glasses failed against redox potentials in melts: under 80% of pairs were in order, and changes were worse than predicting none. A melt compensates each charge and these cells don't, and the errors follow the defect's charge, by about 1 eV for each unit.", "definitions": "A level is the Fermi level at which two relaxed charges are equal in energy, whatever barrier lies between them. A vertical level keeps the atoms of its first charge, and has no attraction between electron and hole. Each method's edges are its own highest filled and lowest empty levels of the same cell with nothing added. They can be tail states, and they and the film's own traps can lie on the miscoordinated atoms that a fast quench leaves. U is the level at which a charge gains an electron less that at which it loses one. It is given only at sites where every carrier is on or beside the defect, so its mean needn't be the difference of the mean levels. A carrier counts as spread if under about half of it lies in a sphere of 15 atoms' volume. So small a cell can't hold a shallow, hydrogen-like state. A state with no unpaired electron is spin-restricted. Each method has its own state of each charge, which is the lowest that it found, except that one with a spread carrier has to be 0.7 eV lower to count, and one with a carrier trapped elsewhere 0.5 eV. Charges that weren't tried can be lower, as the film itself can trap further carriers. A bond is any contact within 0.45 Å of the covalent radii's sum that no third atom bridges at over 80°. Formation energies have the Fermi level at the method's own valence edge, and exchange atoms with graphite and O₂ molecules. They leave out what the glass itself gained, where undoing the defect shows a gain. An atom's spin or share is that in its Voronoi cell.", "charges_tried": ["+2", "+1", "0", "−1", "−2"], "site": "3 of 6", "place_angstrom": [8.15, 2.97, 0.99], "bonds_of_the_O_that_was_there_in_r2scan": "La at 2.35, La at 2.38, La at 2.41, La at 2.42 Å", "the_host_cells_atoms_by_number_of_bonds_in_r2scan": {"La": {"5": 4, "6": 26, "7": 11, "8": 1}, "O": {"3": 3, "4": 49, "5": 10, "6": 1}}, "structure_before_relaxing_made_from_the_r2scan_host": {"lattice_angstrom": [[12.016, 0.162, -0.108], [0.164, 12.496, -0.089], [-0.107, -0.09, 12.37]], "positions_angstrom": {"La1": [8.09, 1.04, 2.44], "La2": [10.42, 8.41, 5.29], "La3": [-0.1, 2.39, 2.33], "La4": [3.98, 11.62, 10.92], "La5": [6.99, 3.82, 8.95], "La6": [6.84, 1.63, 11.67], "La7": [10.46, 0.33, 5.22], "La8": [6.87, 6.96, 11.58], "La9": [8.24, 8.17, 2.29], "La10": [6.95, 2.65, 5.37], "La11": [9.88, 7.03, 9.17], "La12": [1.73, 8.96, 7.64], "La13": [0.61, 5.46, 6.5], "La14": [4.09, 5.59, 7.23], "La15": [5.44, 10.59, 2.0], "La16": [4.31, 4.54, 11.42], "La17": [10.5, 10.83, 1.85], "La18": [5.06, 8.24, 4.88], "La19": [2.74, 5.06, 3.24], "La20": [1.53, 2.1, 5.25], "La21": [10.28, 0.56, 11.14], "La22": [1.36, 2.12, 11.33], "La23": [0.82, 9.83, 11.17], "La24": [10.09, 4.97, 3.71], "La25": [1.81, 8.53, 3.94], "La26": [10.39, 3.1, 8.25], "La27": [7.29, 0.26, 8.06], "La28": [10.23, 10.38, 8.37], "La29": [7.69, 10.49, 11.68], "La30": [0.91, -0.04, 8.38], "La31": [6.61, 9.13, 8.41], "La32": [4.17, 1.62, 1.96], "La33": [3.94, 2.12, 8.11], "La34": [3.46, 7.8, 0.71], "La35": [1.84, 11.6, 1.88], "La36": [6.62, 4.45, 1.97], "La37": [7.77, 6.21, 6.21], "La38": [7.89, 10.69, 4.97], "La39": [4.38, 11.75, 5.57], "La40": [9.56, 4.2, 12.11], "La41": [11.58, 7.22, 1.03], "La42": [1.01, 6.06, 10.17], "O43": [9.82, 9.05, 0.65], "O44": [1.26, 7.61, 11.94], "O45": [11.86, 8.51, 9.18], "O46": [8.92, 2.59, 10.29], "O47": [5.72, 7.41, 7.06], "O48": [6.34, 10.86, 6.94], "O49": [0.58, 9.56, 2.28], "O50": [10.22, 6.06, 5.81], "O51": [6.15, 2.35, 3.12], "O52": [3.91, 8.79, 2.81], "O53": [0.32, 0.38, 3.64], "O54": [2.62, 3.73, 6.58], "O55": [11.26, 2.4, 12.38], "O56": [11.62, 11.53, 9.78], "O57": [3.37, 6.47, 4.98], "O58": [8.02, 0.51, 4.67], "O59": [4.53, 4.22, 9.1], "O60": [2.13, 6.62, 8.14], "O61": [2.72, 0.95, 9.76], "O62": [5.93, 1.59, 9.54], "O63": [8.09, 8.43, 10.17], "O64": [5.25, 2.86, 0.33], "O65": [6.81, 4.64, 11.18], "O66": [5.87, 10.48, 10.16], "O67": [5.72, 10.38, 4.26], "O68": [11.59, 5.16, 8.44], "O69": [8.32, 2.35, 7.31], "O70": [7.88, 10.73, 2.4], "O71": [11.08, 4.86, 1.6], "O72": [0.34, 4.13, 4.52], "O73": [11.8, 1.82, 9.55], "O74": [8.12, 6.11, 1.14], "O75": [1.67, 6.81, 2.33], "O76": [3.26, 9.58, 5.79], "O77": [7.74, 4.77, 4.2], "O78": [6.17, 4.46, 6.73], "O79": [0.59, 7.74, 5.82], "O80": [8.89, 12.37, 12.69], "O81": [10.71, 6.13, 11.22], "O82": [5.46, 1.21, 6.56], "O83": [3.86, 12.18, 3.16], "O84": [8.54, 5.4, 8.36], "O85": [1.99, 4.29, 11.29], "O86": [2.57, 0.61, 6.73], "O87": [9.27, 11.73, 6.82], "O88": [14.35, 10.63, 9.37], "O89": [2.57, 0.74, 0.43], "O90": [5.75, -0.14, 0.42], "O91": [3.02, 10.16, 12.54], "O92": [4.43, 5.47, 1.65], "O93": [7.6, 8.12, 4.58], "O94": [12.02, 11.83, 0.25], "O95": [8.65, 11.66, 9.81], "O96": [4.6, 6.82, 11.29], "O97": [10.21, 10.54, 4.2], "O98": [9.96, 2.22, 3.42], "O99": [6.44, 8.77, 0.72], "O100": [10.35, 7.37, 3.17], "O101": [0.09, 10.6, 7.09], "O102": [2.34, 2.74, 2.95], "O103": [11.69, 1.76, 6.62], "O104": [8.92, 8.48, 7.31], "C105": [8.15, 2.97, 0.99]}}, "gap_in_hse06_ev": 4.67, "gap_in_r2scan_ev": 3.67, "levels": [{"charges": "+2/+1", "above_valence_edge_in_hse06_ev": 3.12, "below_conduction_edge_in_hse06_ev": 1.55, "above_valence_edge_in_r2scan_ev": 2.4}, {"charges": "+1/0", "above_valence_edge_in_hse06_ev": 3.69, "below_conduction_edge_in_hse06_ev": 0.98, "above_valence_edge_in_r2scan_ev": 2.89}, {"charges": "0/−1", "above_valence_edge_in_hse06_ev": 3.43, "below_conduction_edge_in_hse06_ev": 1.24, "above_valence_edge_in_r2scan_ev": 2.55, "notes_on_hse06": ["Here neither charge is the lowest anywhere in the gap."]}, {"charges": "−1/−2", "above_valence_edge_in_hse06_ev": 3.29, "below_conduction_edge_in_hse06_ev": 1.37, "above_valence_edge_in_r2scan_ev": 2.62}, {"charges": "+1/−1", "above_valence_edge_in_hse06_ev": 3.56, "below_conduction_edge_in_hse06_ev": 1.11, "above_valence_edge_in_r2scan_ev": 2.72}, {"charges": "0/−2", "above_valence_edge_in_hse06_ev": 3.36, "below_conduction_edge_in_hse06_ev": 1.3, "above_valence_edge_in_r2scan_ev": 2.59}, {"charges": "+1/−2", "above_valence_edge_in_hse06_ev": 3.47, "below_conduction_edge_in_hse06_ev": 1.2, "above_valence_edge_in_r2scan_ev": 2.69}], "vertical_levels": [{"from_charge": "+2", "to_charge": "+1", "above_valence_edge_in_hse06_ev": 4.13, "below_conduction_edge_in_hse06_ev": 0.54}, {"from_charge": "+1", "to_charge": "+2", "above_valence_edge_in_hse06_ev": 2.08, "below_conduction_edge_in_hse06_ev": 2.58}, {"from_charge": "+1", "to_charge": "0", "above_valence_edge_in_hse06_ev": 4.8, "below_conduction_edge_in_hse06_ev": -0.14, "notes_on_hse06": ["Here it lies within the conduction band."]}, {"from_charge": "0", "to_charge": "+1", "above_valence_edge_in_hse06_ev": 2.42, "below_conduction_edge_in_hse06_ev": 2.25}, {"from_charge": "−1", "to_charge": "0", "above_valence_edge_in_hse06_ev": 1.85, "below_conduction_edge_in_hse06_ev": 2.82}, {"from_charge": "−1", "to_charge": "−2", "above_valence_edge_in_hse06_ev": 4.1, "below_conduction_edge_in_hse06_ev": 0.57}, {"from_charge": "−2", "to_charge": "−1", "above_valence_edge_in_hse06_ev": 2.49, "below_conduction_edge_in_hse06_ev": 2.17}], "u_by_charge_in_hse06_ev": {"+1": 0.57, "0": -0.26, "−1": -0.14}, "states_in_hse06": [{"charge": "+2", "unpaired_electrons": 2, "carriers": "on or beside the defect", "lowest_of_the_charges_tried_at_fermi_levels": "below 3.12 eV", "formation_energy_in_r2scan_ev": 2.83, "correction_included_in_hse06_ev": 0.21, "bonds_of_the_added_C": "O at 1.29, La at 2.63, La at 2.67, La at 2.69, La at 3.19 Å", "new_bonds_between_anions": ["O98–C105 at 1.29 Å"], "atoms_with_most_spin": [{"atom": "C105", "spin": 1.18}, {"atom": "O98", "spin": 0.36, "from_the_added_atom_angstrom": 1.3, "bonds": "C at 1.29, La at 2.63, La at 2.66, La at 2.89 Å"}], "other_minima": [{"uncorrected_energy_over_this_in_hse06_ev": 0.18, "unpaired_electrons": 0}, {"uncorrected_energy_over_this_in_hse06_ev": 0.35, "unpaired_electrons": 2}], "unpaired_electrons_tried_in_either_method": [0, 2], "starts": {"HSE06": 3, "r²SCAN": 19}, "largest_force_ev_per_angstrom": 0.009, "relaxed_positions_of_atoms_that_moved_over_0.15_angstrom": {"La1": [7.66, 0.65, 2.39], "La3": [0.17, 2.54, 2.15], "La4": [4.12, 11.56, 10.73], "La7": [10.6, -0.04, 5.38], "La15": [5.27, 10.54, 1.92], "La19": [2.77, 5.16, 3.38], "La22": [1.35, 2.26, 11.2], "La27": [7.22, 0.13, 8.15], "La32": [4.07, 1.74, 2.07], "La34": [3.43, 7.64, 0.77], "La35": [1.75, 11.73, 1.86], "La36": [6.59, 4.46, 2.14], "La40": [9.67, 4.25, 12.0], "O49": [0.58, 9.76, 2.45], "O51": [6.06, 2.27, 3.25], "O53": [0.14, 0.61, 3.57], "O55": [11.29, 2.53, 12.25], "O58": [8.3, 0.52, 4.53], "O64": [5.43, 2.85, 0.49], "O65": [6.92, 4.52, 11.27], "O66": [5.98, 10.54, 10.0], "O69": [8.26, 2.24, 7.44], "O71": [11.18, 4.94, 1.53], "O74": [7.97, 6.17, 1.27], "O87": [9.15, 11.61, 6.82], "O89": [2.01, 1.38, 0.88], "O91": [3.02, 10.42, 12.52], "O96": [4.63, 6.7, 11.4], "O97": [10.12, 10.4, 4.17], "O98": [9.61, 2.45, 2.46], "O101": [0.0, 10.73, 6.98], "O102": [2.46, 2.88, 3.24], "C105": [8.77, 2.98, 1.65]}}, {"charge": "+1", "unpaired_electrons": 1, "carriers": "on or beside the defect", "lowest_of_the_charges_tried_at_fermi_levels": "above 3.12 eV and below 3.47 eV", "formation_energy_in_r2scan_ev": 5.24, "correction_included_in_hse06_ev": 0.04, "bonds_of_the_added_C": "O at 1.35, La at 2.47, La at 2.56, La at 2.61, La at 2.86 Å", "new_bonds_between_anions": ["O98–C105 at 1.35 Å"], "atoms_with_most_spin": [{"atom": "C105", "spin": 0.61}, {"atom": "O98", "spin": 0.18, "from_the_added_atom_angstrom": 1.4, "bonds": "C at 1.35, La at 2.49, La at 2.54, La at 2.79 Å"}], "other_minima": [{"uncorrected_energy_over_this_in_hse06_ev": 0.2, "unpaired_electrons": 1}], "unpaired_electrons_tried_in_either_method": [1, 3], "starts": {"HSE06": 3, "r²SCAN": 21}, "largest_force_ev_per_angstrom": 0.008, "relaxed_positions_of_atoms_that_moved_over_0.15_angstrom": {"La1": [7.82, 0.8, 2.41], "La3": [0.17, 2.53, 2.18], "La4": [4.12, 11.53, 10.73], "La7": [10.64, -0.03, 5.39], "La19": [2.85, 5.19, 3.31], "La22": [1.35, 2.24, 11.24], "La24": [10.06, 4.99, 3.56], "La31": [6.72, 9.05, 8.32], "La32": [4.09, 1.76, 2.1], "O49": [0.59, 9.76, 2.45], "O51": [6.08, 2.26, 3.26], "O53": [0.19, 0.58, 3.6], "O55": [11.3, 2.51, 12.28], "O57": [3.5, 6.51, 5.05], "O58": [8.35, 0.57, 4.58], "O64": [5.38, 2.81, 0.47], "O65": [6.89, 4.54, 11.31], "O66": [5.96, 10.5, 9.98], "O69": [8.26, 2.27, 7.45], "O71": [11.28, 4.96, 1.55], "O72": [0.18, 4.06, 4.57], "O74": [7.99, 6.25, 1.21], "O87": [9.17, 11.61, 6.82], "O89": [2.03, 1.36, 0.91], "O90": [5.76, -0.25, 0.26], "O91": [3.02, 10.37, 12.52], "O97": [10.13, 10.41, 4.17], "O98": [9.7, 2.43, 2.52], "O101": [0.02, 10.74, 6.99], "O102": [2.49, 2.91, 3.26], "C105": [8.81, 3.14, 1.78]}}, {"charge": "0", "unpaired_electrons": 0, "carriers": "on or beside the defect", "formation_energy_in_r2scan_ev": 8.13, "bonds_of_the_added_C": "O at 1.47, La at 2.36, La at 2.71 Å", "new_bonds_between_anions": ["O98–C105 at 1.47 Å"], "other_minima": [{"uncorrected_energy_over_this_in_hse06_ev": 0.21, "unpaired_electrons": 0}, {"uncorrected_energy_over_this_in_hse06_ev": 0.44, "unpaired_electrons": 0}, {"uncorrected_energy_over_this_in_hse06_ev": 0.67, "unpaired_electrons": 2}], "unpaired_electrons_tried_in_either_method": [0, 2], "starts": {"HSE06": 4, "r²SCAN": 25}, "largest_force_ev_per_angstrom": 0.016, "relaxed_positions_of_atoms_that_moved_over_0.15_angstrom": {"La1": [7.88, 0.81, 2.43], "La3": [-0.46, 2.4, 2.29], "La6": [7.01, 1.53, 11.66], "La7": [10.54, -0.07, 5.41], "La9": [8.27, 8.35, 2.33], "La10": [7.08, 2.58, 5.41], "La16": [4.42, 4.36, 11.49], "La17": [10.64, 10.93, 1.87], "La19": [2.41, 5.0, 3.25], "La20": [1.36, 2.15, 5.29], "La24": [10.0, 5.13, 3.57], "La27": [7.2, 0.15, 8.13], "La32": [4.09, 1.94, 2.06], "La34": [3.34, 7.95, 0.68], "La35": [1.88, 11.83, 1.8], "La36": [6.68, 4.4, 2.18], "O49": [0.76, 9.78, 2.32], "O51": [6.16, 2.24, 3.23], "O53": [-0.22, 0.26, 3.41], "O55": [11.46, 2.43, 12.31], "O58": [8.24, 0.46, 4.66], "O64": [5.58, 2.75, 0.4], "O66": [5.9, 10.52, 10.02], "O69": [8.27, 2.24, 7.46], "O70": [7.75, 10.84, 2.47], "O71": [11.33, 5.06, 1.61], "O72": [0.18, 4.14, 4.59], "O74": [7.99, 6.25, 1.31], "O75": [1.72, 6.91, 2.21], "O80": [9.02, 12.29, 12.73], "O87": [9.12, 11.54, 6.86], "O89": [2.79, 0.86, 0.35], "O90": [5.94, -0.31, 0.26], "O92": [4.22, 4.5, 2.01], "O94": [12.13, 11.85, 0.14], "O96": [4.63, 6.59, 11.74], "O97": [10.1, 10.39, 4.16], "O98": [9.33, 2.59, 3.14], "O99": [6.51, 8.9, 0.68], "O101": [-0.04, 10.69, 6.99], "O102": [2.01, 2.58, 2.99], "C105": [9.03, 3.11, 1.8]}}, {"charge": "−1", "unpaired_electrons": 1, "carriers": "on or beside the defect", "formation_energy_in_r2scan_ev": 10.67, "correction_included_in_hse06_ev": 0.06, "bonds_of_the_added_C": "La at 2.38, La at 2.52, La at 2.58, La at 3.07, La at 3.10, La at 3.16 Å", "atoms_with_most_spin": [{"atom": "C105", "spin": 0.76}], "other_minima": [{"uncorrected_energy_over_this_in_hse06_ev": 0.82, "unpaired_electrons": 1, "carriers": "some trapped elsewhere in the film"}], "unpaired_electrons_tried_in_either_method": [1], "starts": {"HSE06": 3, "r²SCAN": 25}, "largest_force_ev_per_angstrom": 0.03, "relaxed_positions_of_atoms_that_moved_over_0.15_angstrom": {"La1": [7.99, 0.75, 2.31], "La3": [-0.48, 2.22, 2.43], "La7": [10.98, -0.22, 5.23], "La10": [6.65, 2.76, 5.31], "La19": [3.05, 5.0, 3.2], "La24": [9.95, 5.05, 3.64], "La26": [10.42, 2.94, 8.16], "La32": [4.04, 1.75, 2.12], "La36": [6.58, 4.52, 2.11], "La38": [7.85, 10.85, 4.88], "O49": [0.67, 9.73, 2.52], "O51": [5.05, 3.37, 3.57], "O53": [0.67, 0.45, 3.76], "O54": [2.5, 3.83, 6.62], "O58": [7.0, 0.56, 4.38], "O64": [5.37, 2.84, 0.57], "O65": [6.86, 4.5, 11.29], "O72": [-0.15, 3.77, 4.69], "O80": [8.87, 12.25, 12.5], "O82": [5.38, 1.28, 6.72], "O84": [8.4, 5.53, 8.45], "O87": [9.27, 11.84, 6.63], "O90": [5.84, -0.25, 0.3], "O92": [4.45, 5.59, 1.47], "O95": [8.63, 11.58, 9.64], "O97": [10.12, 10.31, 4.17], "O98": [10.07, 0.56, 3.09], "O101": [0.09, 10.63, 6.94], "O102": [2.11, 2.86, 2.85], "O103": [11.71, 1.56, 6.67], "C105": [8.59, 2.97, 1.69]}}, {"charge": "−2", "unpaired_electrons": 0, "lowest_of_the_charges_tried_at_fermi_levels": "above 3.47 eV", "formation_energy_in_r2scan_ev": 13.3, "correction_included_in_hse06_ev": 0.25, "bonds_of_the_added_C": "La at 2.47, La at 2.47, La at 2.48, La at 2.66, La at 3.07, La at 3.24 Å", "other_minima": [{"uncorrected_energy_over_this_in_hse06_ev": 0.13, "unpaired_electrons": 0}], "unpaired_electrons_tried_in_either_method": [0], "starts": {"HSE06": 3, "r²SCAN": 11}, "largest_force_ev_per_angstrom": 0.014, "relaxed_positions_of_atoms_that_moved_over_0.15_angstrom": {"La1": [7.85, 0.74, 2.27], "La3": [-0.82, 2.15, 2.43], "La7": [10.97, -0.23, 5.25], "La10": [6.71, 2.77, 5.3], "La19": [3.17, 5.02, 3.21], "La26": [10.43, 2.95, 8.17], "La32": [4.14, 1.74, 2.19], "La36": [6.74, 4.49, 2.1], "La38": [7.86, 10.86, 4.84], "La39": [4.51, 11.88, 5.52], "O49": [0.7, 9.8, 2.57], "O51": [5.17, 3.39, 3.58], "O53": [0.55, 0.5, 3.72], "O54": [2.51, 3.83, 6.65], "O58": [6.79, 0.53, 4.33], "O64": [5.45, 2.81, 0.59], "O65": [6.88, 4.47, 11.28], "O72": [-0.14, 3.79, 4.76], "O77": [7.73, 4.89, 4.33], "O80": [8.88, 12.23, 12.53], "O82": [5.42, 1.32, 6.75], "O84": [8.43, 5.5, 8.47], "O87": [9.26, 11.84, 6.62], "O89": [2.73, 0.82, 0.46], "O90": [5.87, -0.27, 0.33], "O92": [4.5, 5.58, 1.41], "O95": [8.63, 11.56, 9.64], "O97": [10.13, 10.29, 4.19], "O98": [9.87, 0.45, 3.17], "O103": [11.69, 1.54, 6.7], "C105": [8.69, 3.01, 1.78]}}]}